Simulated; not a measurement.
{"formula": "BaTi4O9", "space_group": "Pmmn", "property": "dielectric response", "method": {"name": "r²SCAN perturbation theory, at 0 K", "program": "dft", "known_error": "In our tests against measurements, in r²SCAN, electronic permittivities over 5, in transition metals' compounds, were typically 16% too high (12 crystals), and static ones over 40 were from 6 to 130% too high, the largest worst (8, mostly measured at room temperature)."}, "notes": ["The indices and the reflectance, at normal incidence, hold well below the gap and above the vibrations, and the polarisability is by Clausius and Mossotti's relation. A single permittivity is a mean over directions, and the single index and the reflectance follow from the mean electronic permittivity. The principal indices are listed lowest first, and the birefringence is their spread.", "Tensors have x along a and y in the plane of a and b, and a Born tensor is that of the atom at its site's listed position, with a row for each direction of the field. An element's sites are numbered in the structure's order.", "The listed frequencies are harmonic, at Γ and transverse, with each degenerate set given once. Stability away from Γ wasn't calculated.", "The remaining notes are on the crystal's structure and ground state.", "In a wide-gap oxide of Ti, V, Nb, Ta, Mo or W, the gap in r²SCAN is typically 0 to 15% below the measured edge of absorption, by our tests."], "values": {"static_permittivity": 46.1, "electronic_permittivity": 5.21, "ionic_permittivity": 40.9, "refractive_index": 2.28, "principal_refractive_indices": [2.242, 2.294, 2.312], "birefringence": 0.07, "reflectance_below_the_gap": 0.153, "electronic_polarisability_Å3_per_formula_unit": 24.3, "static_permittivity_tensor": [[57.0, 0, 0], [0, 36.9, 0], [0, 0, 44.3]], "electronic_permittivity_tensor": [[5.26, 0, 0], [0, 5.03, 0], [0, 0, 5.34]], "born_charges_e": [{"site": "Ba", "mean": 2.91, "tensor": [[2.85, 0, 0], [0, 3.22, 0], [0, 0, 2.67]]}, {"site": "Ti1", "mean": 5.02, "tensor": [[5.24, 0, 0], [0, 4.61, 0.4], [0, -0.33, 5.23]]}, {"site": "Ti2", "mean": 6.34, "tensor": [[6.41, 0, 0], [0, 5.88, -0.96], [0, 0.13, 6.72]]}, {"site": "O1", "mean": -3.17, "tensor": [[-1.19, 0, 0], [0, -6.31, 0], [0, 0, -2.02]]}, {"site": "O2", "mean": -2.79, "tensor": [[-4.43, 0, 0], [0, -2.1, -0.05], [0, -0.13, -1.84]]}, {"site": "O3", "mean": -2.99, "tensor": [[-5.27, 0, 0], [0, -2.36, -0.28], [0, -0.29, -1.33]]}, {"site": "O4", "mean": -2.78, "tensor": [[-1.31, 0, 0], [0, -2.01, -1.34], [0, -1.49, -5.04]]}, {"site": "O5", "mean": -2.67, "tensor": [[-1.48, 0, 0], [0, -2.47, 0.47], [0, 0.71, -4.07]]}], "infrared_active_frequencies_cm-1": [58, 62, 66, 85, 134, 166, 198, 214, 225, 252, 262, 267, 270, 278, 308, 312, 314, 324, 328, 419, 442, 444, 477, 504, 524, 558, 563, 580, 590, 641, 680, 877, 882], "permittivity_that_each_adds": [2.4, 4.07, 5.42, 3.44, 6.03, 0.07, 0.42, 1.37, 1.84, 0.29, 3.36, 0.05, 4.68, 0.36, 0.66, 0.01, 0.46, 0.0, 0.02, 0.23, 2.38, 1.69, 0.16, 0.21, 0.07, 0.32, 0.02, 0.01, 0.37, 0.0, 0.34, 0.11, 0.0], "other_optical_frequencies_cm-1": [48, 51, 59, 72, 101, 107, 113, 124, 146, 177, 188, 195, 197, 210, 215, 232, 252, 252, 256, 258, 262, 262, 270, 277, 285, 290, 327, 344, 357, 379, 421, 427, 440, 442, 445, 456, 458, 496, 543, 580, 585, 599, 613, 634, 634, 829, 844, 854], "highest_polar_longitudinal_frequency_cm-1": 948}, "measured": ["Measured: highest zone-centre phonon 847 cm⁻¹ (polycrystal, 295 K, Raman).", "Measured: refractive index 2.38 (orthorhombic, at 589 nm, least principal value).", "Measured: refractive index 2.41 (orthorhombic, at 589 nm, middle principal value).", "Measured: static permittivity 37 (microwave substrate).", "Measured: static permittivity 38 (polycrystal, microwave measurement at 6-7 GHz).", "Measured: static permittivity 38 (ceramic, at 4 GHz)."], "structure": {"origin_choice": 2, "cell": {"a": 3.786, "b": 14.571, "c": 6.324}, "sites": [["Ba", "2a", 0.25, 0.25, 0.2117], ["Ti", "4e", 0.25, 0.538, 0.695], ["Ti", "4e", 0.25, 0.6284, 0.248], ["O", "2b", 0.25, 0.75, 0.1604], ["O", "4e", 0.25, 0.0104, 0.3485], ["O", "4e", 0.25, 0.0993, 0.7594], ["O", "4e", 0.25, 0.5957, 0.9378], ["O", "4e", 0.25, 0.6511, 0.543]], "relaxed_in": "r²SCAN", "starting_structure": "a calculated one from the Materials Project"}, "ground_state": {"method": "r²SCAN", "program": "dft", "energy_above_hull_meV_per_atom": 9, "magnetic_order": "none"}, "notes_on_the_results": {"notes": ["Of the 40.9 that the ions add to the mean permittivity, 6.03 comes from the vibration at 134 cm⁻¹ (kinetic energy 68% Ti and 32% O), 5.42 from that at 66 cm⁻¹ (69% Ba, 18% O and 13% Ti) and 4.68 from that at 270 cm⁻¹ (54% O and 45% Ti). The lowest vibration that adds 0.1 or more is at 58 cm⁻¹ (40% O, 40% Ti and 20% Ba), and adds 2.40. The polar vibrations' mean frequency, weighted by what each adds and taken over inverse squares, is 100 cm⁻¹.", "The lowest optical vibration's kinetic energy is 92% Ba, and the highest one's 89% O and 11% Ti.", "The structure's symmetry forbids piezoelectricity."]}, "run_times": {"this_property": ["r²SCAN DFPT Γ-point phonons, permittivity and Born charges with their ground state (28 atoms, 24 k-points, 288-point k-mesh for the field's response in a reduced basis): 27 min on 16 vCPUs (AMD EPYC)."]}}